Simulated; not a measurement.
{"material": "amorphous Al₀.₇Ti₀.₃O₁.₆₅ on Ge", "family": "amorphous insulators on silicon, germanium and other cubic channels", "design": {"channel": "Ge", "host": "Al", "guest": "Ti", "share": 0.3, "nitrogen": 0}, "what": "one cell of amorphous Al₀.₇Ti₀.₃O₁.₆₅", "formula": "Al30Ti13O71", "method": "Quenched from the melt with the learned potential PET-MAD, which also gave the vibrations, and relaxed with its cell in r²SCAN (our DFT code). The gap with vibrations is from one snapshot, so its difference from the gap at rest is noisy. A gap is at Γ. It passes over one filled level for every 20 anions, and up to as many empty ones that are spread over fewer than ten atoms. The optical permittivity is from r²SCAN in VASP.", "check_against_measurements": {"summary": "This method failed its check, against internal photoemission from one group on 12 channels and photoemission from seven groups on silicon. Between channels, a change in the insulator's conduction edge over the channel's valence edge was 0.68 eV off (root mean square), where 0.5 was allowed and predicting no change gives 0.70. A change of insulator was 0.69 eV off for electrons, against 0.64, and 0.87 for holes, against 0.92. Without silica, both were about twice as far off as predicting no change. Against internal photoemission, the conduction edges of insulators other than silica lay 0.5 eV too low on silicon, on average, and 0.5 eV too high on germanium. Barriers for holes were 0.7 eV too high on average, and Al₂O₃'s and HfO₂'s on silicon 0.9 to 2.3 eV too high. Nine of the alloy channels weren't compared, SiGe among them. The channel's gap, which the barrier for electrons subtracts, is unchecked, as are the density, the permittivity and the bonds.", "properties": {}}, "caveats": ["By our own rule, a cell is partly crystallised if its cations' strongest Bragg peak is over half a perfect crystal's. Glassy ones have 0.15 to 0.4 of it, and some lie between.", "The hybrid's gaps of these glasses can miss those of real films by about 2 eV either way. Silica's is 9.9 eV against a measured 8.9 (Afanas'ev and Stesmans, 2000)."], "quench_ps": 14.4, "partly_crystallised": false, "density_g_cm3": 3.056, "optical_permittivity_zz": 3.258, "gap_ev": {"r2scan": 4.029, "hse06": 5.347, "dielectric_dependent_pbe0": 6.708, "dielectric_dependent_pbe0_with_vibrations": 6.557}, "cations": {"Al": {"anions_around": 4.433, "median_bond_angstrom": 1.792}, "Ti": {"anions_around": 5.385, "median_bond_angstrom": 1.916}}, "largest_force_left_ev_angstrom": 0.034, "structure_from_learned_potential": {"lattice_angstrom": [[11.197, 0.0, 0.0], [0.0, 11.197, 0.0], [0.0, 0.0, 11.197]], "sites_fractional": [["O", 0.0466, 0.7197, 0.6693], ["O", 0.3816, 0.0656, 0.9196], ["Ti", 0.6159, 0.2539, 0.1189], ["Al", 0.2528, 0.8346, 0.4315], ["Al", 0.9647, 0.2394, 0.4611], ["O", 0.6637, 0.7431, 0.9201], ["O", 0.8945, 0.048, 0.9529], ["Al", 0.7569, 0.7393, 0.5722], ["Al", 0.8021, 0.5726, 0.2255], ["O", 0.3798, 0.7702, 0.5006], ["Al", 0.7768, 0.0299, 0.0603], ["O", 0.8699, 0.635, 0.4996], ["O", 0.6335, 0.7075, 0.476], ["Al", 0.2484, 0.054, 0.2725], ["Al", 0.0626, 0.2227, 0.9106], ["Al", 0.906, 0.8376, 0.1793], ["Ti", 0.963, 0.7549, 0.4135], ["O", 0.8748, 0.4994, 0.1091], ["Al", 0.9255, 0.9874, 0.5985], ["O", 0.1889, 0.9168, 0.552], ["O", 0.1231, 0.07, 0.9561], ["O", 0.2748, 0.1533, 0.1495], ["Ti", 0.1323, 0.2921, 0.2134], ["Al", 0.4862, 0.236, 0.5617], ["O", 0.2156, 0.277, 0.9213], ["O", 0.3454, 0.8717, 0.7246], ["O", 0.9112, 0.3595, 0.5475], ["Al", 0.6791, 0.1406, 0.3719], ["O", 0.8342, 0.163, 0.386], ["Al", 0.2419, 0.4167, 0.8506], ["O", 0.7702, 0.8679, 0.1022], ["O", 0.5969, 0.2585, 0.4469], ["Ti", 0.9866, 0.9387, 0.8667], ["O", 0.3927, 0.4487, 0.8317], ["O", 0.2798, 0.1054, 0.6835], ["Ti", 0.6551, 0.0129, 0.6067], ["Al", 0.1514, 0.8083, 0.0305], ["O", 0.1456, 0.5194, 0.4978], ["O", 0.6685, 0.644, 0.1737], ["O", 0.1063, 0.6772, 0.0993], ["O", 0.1625, 0.5299, 0.9158], ["O", 0.4868, 0.5464, 0.0503], ["O", 0.7627, 0.6474, 0.7136], ["Al", 0.649, 0.77, 0.0769], ["Ti", 0.4912, 0.655, 0.4394], ["O", 0.4474, 0.6949, 0.262], ["O", 0.6719, 0.8556, 0.6566], ["O", 0.7989, 0.0687, 0.6435], ["O", 0.6503, 0.0093, 0.4514], ["O", 0.8822, 0.8328, 0.8199], ["Ti", 0.9363, 0.3492, 0.7277], ["Al", 0.5301, 0.5526, 0.1985], ["O", 0.7844, 0.3204, 0.7486], ["O", 0.0909, 0.0628, 0.246], ["Ti", 0.0504, 0.5524, 0.0248], ["O", 0.3097, 0.9061, 0.298], ["O", 0.9647, 0.3618, 0.9164], ["O", 0.011, 0.2848, 0.3154], ["O", 0.2884, 0.8535, 0.0716], ["Al", 0.0192, 0.0567, 0.0913], ["Al", 0.9444, 0.055, 0.3246], ["O", 0.9906, 0.5115, 0.7144], ["Al", 0.4001, 0.0233, 0.7539], ["O", 0.0241, 0.2188, 0.7571], ["O", 0.2467, 0.678, 0.6927], ["O", 0.0849, 0.4209, 0.1294], ["O", 0.6071, 0.3925, 0.2148], ["O", 0.5063, 0.0944, 0.6365], ["O", 0.6359, 0.0775, 0.021], ["O", 0.2262, 0.4365, 0.6926], ["O", 0.2741, 0.1041, 0.4211], ["O", 0.5211, 0.3323, 0.6807], ["Al", 0.6074, 0.8309, 0.7967], ["Al", 0.6433, 0.6228, 0.8182], ["Al", 0.5018, 0.4374, 0.9428], ["Ti", 0.9231, 0.6681, 0.7745], ["O", 0.3642, 0.3348, 0.5352], ["O", 0.7774, 0.4715, 0.3464], ["Al", 0.3902, 0.8198, 0.1809], ["Ti", 0.1741, 0.8338, 0.7083], ["O", 0.6856, 0.4549, 0.5534], ["Al", 0.5117, 0.9957, 0.9823], ["O", 0.8772, 0.848, 0.5396], ["Al", 0.3939, 0.7196, 0.6604], ["O", 0.4368, 0.5728, 0.5894], ["O", 0.1192, 0.7529, 0.402], ["O", 0.0381, 0.9712, 0.7107], ["Al", 0.6299, 0.4061, 0.3829], ["Ti", 0.1871, 0.094, 0.5546], ["O", 0.0036, 0.0733, 0.4866], ["Al", 0.3931, 0.4372, 0.6662], ["O", 0.8788, 0.0544, 0.1773], ["O", 0.8972, 0.6955, 0.2586], ["O", 0.118, 0.2551, 0.5267], ["O", 0.1278, 0.8343, 0.8733], ["O", 0.0269, 0.2171, 0.0769], ["O", 0.5211, 0.7053, 0.7568], ["O", 0.242, 0.3544, 0.3152], ["Al", 0.6602, 0.3951, 0.6994], ["O", 0.019, 0.8907, 0.0757], ["O", 0.7746, 0.2638, 0.0715], ["O", 0.5429, 0.9623, 0.8287], ["Al", 0.2664, 0.1402, 0.992], ["Al", 0.1329, 0.5679, 0.6496], ["Al", 0.8294, 0.4839, 0.4957], ["O", 0.9334, 0.6269, 0.923], ["O", 0.933, 0.8966, 0.3245], ["O", 0.5194, 0.8672, 0.0875], ["Ti", 0.2144, 0.3777, 0.4737], ["O", 0.6078, 0.144, 0.2366], ["O", 0.5089, 0.2953, 0.006], ["O", 0.6258, 0.4746, 0.8393], ["O", 0.5138, 0.5113, 0.3609], ["Ti", 0.9099, 0.3451, 0.069]]}, "structure_after_r2scan": {"lattice_angstrom": [[11.338, 0.068, 0.1], [0.068, 11.362, 0.341], [0.1, 0.341, 10.841]], "sites_fractional": [["O", 0.0492, 0.7174, 0.6715], ["O", 0.386, 0.0701, 0.9186], ["Ti", 0.6216, 0.261, 0.122], ["Al", 0.2525, 0.8311, 0.4289], ["Al", 0.9626, 0.244, 0.451], ["O", 0.6538, 0.7445, 0.9216], ["O", 0.9055, 0.0522, 0.9454], ["Al", 0.748, 0.7436, 0.5722], ["Al", 0.8165, 0.5792, 0.2216], ["O", 0.3821, 0.768, 0.4941], ["Al", 0.7823, 0.0399, 0.0501], ["O", 0.8654, 0.6385, 0.5039], ["O", 0.6339, 0.7124, 0.4691], ["Al", 0.244, 0.0512, 0.2738], ["Al", 0.0615, 0.2204, 0.9108], ["Al", 0.8985, 0.8517, 0.1838], ["Ti", 0.9642, 0.7544, 0.4199], ["O", 0.9003, 0.4915, 0.1238], ["Al", 0.9172, 0.9823, 0.6038], ["O", 0.1895, 0.9127, 0.5482], ["O", 0.1315, 0.0681, 0.9576], ["O", 0.2713, 0.1589, 0.1503], ["Ti", 0.1519, 0.2961, 0.211], ["Al", 0.4878, 0.2426, 0.5642], ["O", 0.2129, 0.2753, 0.9139], ["O", 0.3504, 0.8654, 0.7247], ["O", 0.908, 0.3555, 0.5446], ["Al", 0.6816, 0.1467, 0.377], ["O", 0.8352, 0.167, 0.3773], ["Al", 0.2358, 0.4172, 0.8477], ["O", 0.7688, 0.8772, 0.0955], ["O", 0.6054, 0.264, 0.452], ["Ti", 0.9887, 0.9337, 0.8674], ["O", 0.3849, 0.4499, 0.8342], ["O", 0.2659, 0.0932, 0.6881], ["Ti", 0.6479, 0.0133, 0.6229], ["Al", 0.1523, 0.8003, 0.0351], ["O", 0.131, 0.5207, 0.4999], ["O", 0.6795, 0.644, 0.1662], ["O", 0.1088, 0.6617, 0.0888], ["O", 0.1443, 0.5347, 0.877], ["O", 0.4896, 0.5483, 0.0481], ["O", 0.756, 0.6495, 0.7183], ["Al", 0.6519, 0.7801, 0.0779], ["Ti", 0.4961, 0.657, 0.4331], ["O", 0.4589, 0.6995, 0.2557], ["O", 0.6565, 0.8515, 0.656], ["O", 0.7928, 0.0584, 0.6576], ["O", 0.6528, 0.0156, 0.4621], ["O", 0.8868, 0.832, 0.8232], ["Ti", 0.9287, 0.3497, 0.7328], ["Al", 0.5433, 0.5541, 0.1946], ["O", 0.7794, 0.3161, 0.7602], ["O", 0.0901, 0.0448, 0.2491], ["Ti", 0.0492, 0.5465, 0.0134], ["O", 0.3145, 0.9095, 0.2934], ["O", 0.9647, 0.3596, 0.9231], ["O", 0.0095, 0.2883, 0.2946], ["O", 0.2894, 0.8396, 0.069], ["Al", 0.0273, 0.0497, 0.0913], ["Al", 0.9432, 0.0525, 0.327], ["O", 0.9756, 0.5115, 0.7066], ["Al", 0.3934, 0.0196, 0.7514], ["O", 0.0209, 0.2223, 0.7558], ["O", 0.2467, 0.6758, 0.6871], ["O", 0.1185, 0.4141, 0.1043], ["O", 0.6209, 0.3953, 0.2143], ["O", 0.4957, 0.0987, 0.636], ["O", 0.644, 0.0904, 0.0097], ["O", 0.2277, 0.4331, 0.6831], ["O", 0.2626, 0.1043, 0.4199], ["O", 0.5208, 0.3319, 0.6865], ["Al", 0.5808, 0.8237, 0.7972], ["Al", 0.6404, 0.6206, 0.8298], ["Al", 0.4936, 0.4387, 0.9461], ["Ti", 0.9154, 0.6696, 0.7692], ["O", 0.3652, 0.3364, 0.5355], ["O", 0.785, 0.4786, 0.3485], ["Al", 0.3953, 0.8254, 0.1771], ["Ti", 0.1781, 0.828, 0.7068], ["O", 0.6883, 0.4564, 0.5577], ["Al", 0.5222, 0.0106, 0.9768], ["O", 0.8737, 0.8433, 0.5542], ["Al", 0.3939, 0.7124, 0.6582], ["O", 0.4387, 0.5712, 0.5874], ["O", 0.1196, 0.758, 0.398], ["O", 0.0397, 0.9725, 0.7055], ["Al", 0.6419, 0.412, 0.3888], ["Ti", 0.1741, 0.0895, 0.5577], ["O", 0.9969, 0.0742, 0.4869], ["Al", 0.3945, 0.4348, 0.664], ["O", 0.8822, 0.043, 0.1741], ["O", 0.9, 0.704, 0.2563], ["O", 0.1124, 0.2542, 0.5212], ["O", 0.1302, 0.8324, 0.874], ["O", 0.0324, 0.209, 0.0791], ["O", 0.5126, 0.6935, 0.7635], ["O", 0.2379, 0.3642, 0.3219], ["Al", 0.6572, 0.3932, 0.7081], ["O", 0.0217, 0.8853, 0.0777], ["O", 0.7847, 0.2599, 0.0805], ["O", 0.5432, 0.9645, 0.8229], ["Al", 0.2674, 0.141, 0.9876], ["Al", 0.1273, 0.5678, 0.6582], ["Al", 0.8329, 0.4881, 0.5022], ["O", 0.921, 0.62, 0.9228], ["O", 0.921, 0.8966, 0.3367], ["O", 0.5237, 0.8799, 0.0857], ["Ti", 0.2078, 0.3831, 0.4877], ["O", 0.6063, 0.1467, 0.2402], ["O", 0.5048, 0.2975, 0.0157], ["O", 0.6211, 0.4722, 0.8445], ["O", 0.5254, 0.5141, 0.3606], ["Ti", 0.9195, 0.3341, 0.0886]]}, "run_times": ["r²SCAN and HSE06 on the channel's crystal in our DFT code (8 atoms): 44 s on 16 vCPUs (Intel Xeon).", "melt, quench and vibrations of the glass with PET-MAD, 6 runs (114 atoms): 2,612 to 3,048 s each on 4 vCPUs (AMD EPYC).", "r²SCAN relaxation of the glass in our DFT code, 6 runs (114 atoms): 104 to 600 s each on 16 vCPUs (AMD EPYC, Intel Xeon).", "levels of the glass in our DFT code, once with HSE06 and twice with dielectric-dependent PBE0, 6 runs (114 atoms): 201 to 953 s each on 16 vCPUs (AMD EPYC).", "melt and quench of the insulator on the channel with PET-MAD, 10 runs (247 atoms): 846 to 2,100 s each on 16 vCPUs (AMD EPYC, Intel Xeon).", "r²SCAN relaxation of the stack in our DFT code, 10 runs (247 atoms): 188 to 564 s each on 16 vCPUs (AMD EPYC, Intel Xeon)."]}